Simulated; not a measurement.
{"formula": "TlGeF5", "space_group": "C2/c", "property": "refractive index and optical absorption", "method": {"name": "r²SCAN by independent particles, moved to HSE06's gap, without excitons, local fields, phonons or spin–orbit coupling", "program": "dft", "known_error": "In our tests on 54 crystals with direct gaps over 1.2 eV, it missed the refractive index measured below the gap by 3% on average, while Abbe numbers were about a quarter too high, and absorption near the edge was often only half the measured."}, "notes": ["If p, d or f levels of Tl form a band edge, spin–orbit coupling mixes them, which can brighten a weak or forbidden transition, though not one that parity forbids, and can shrink the spread between polarisations.", "The onsets rest on HSE06's gap, which is too narrow in such halides, and leave out excitons, which lower a real edge and so take back part of that error. In our tests on five, that gap lay from 1.5 eV under the measured edge of absorption to 0.3 above it.", "In our tests on five halides of Tl or Pb, HSE06's gap with the coupling was 0.4 to 1.0 eV narrower than the measured one.", "Coordinates of k are in the reciprocal axes of the conventional cell.", "The remaining notes are on the crystal's structure and ground state.", "Without spin–orbit coupling, the gap in r²SCAN of a halide of Tl or Pb is typically about 10% too narrow.", "With spin–orbit coupling a gap in r²SCAN is usually too narrow, so it needn't be nearer the real one than the gap without."], "caution": "Some of these results are doubtful; see the notes after them.", "values": {"refractive_index_at_long_wavelengths": 1.61, "electronic_permittivity": 2.58, "refractive_index_at_589_nm": 1.63, "refractive_index_at_589_nm_by_polarisation": {"perpendicular to the bc plane": 1.62, "along b": 1.62, "along c": 1.65}, "birefringence_at_long_wavelengths": 0.028, "birefringence_at_589_nm": 0.033, "abbe_number": 42, "onset_of_direct_absorption_at_1_per_μm_eV": 5.97, "onset_above_band_gap_eV": 0.34, "onset_of_direct_absorption_at_10_per_μm_eV": 6.22, "direct_absorption_at_589_nm_per_μm": 0, "efficiency_of_an_ideal_solar_cell_0.5_μm_thick_by_direct_absorption_percent": 0.0}, "structure": {"cell": {"a": 7.711, "b": 7.693, "c": 7.398, "beta": 92.88}, "sites": [["Tl", "4e", 0, 0.4747, 0.25], ["Ge", "4a", 0, 0, 0], ["F", "4e", 0, 0.0655, 0.25], ["F", "8f", 0.0573, 0.2159, 0.5574], ["F", "8f", 0.2225, 0.0548, 0.9967]], "relaxed_in": "r²SCAN", "starting_structure": "a calculated one from the Alexandria database"}, "ground_state": {"method": "r²SCAN", "program": "dft", "energy_above_hull_meV_per_atom": 0, "magnetic_order": "none"}, "notes_on_the_results": {"notes": ["Every transition is moved up by 0.71 eV, which makes the least direct gap 5.65 eV, as in HSE06. The band gap in HSE06 is 5.63 eV, and without phonons nothing is absorbed between the two.", "The transition across r²SCAN's least direct gap, at the zone-boundary point k = (0.5, 0.5, 0), is forbidden or nearly so: its Kane energy 2|p|²/m is under 0.01 eV. The first transition at that point whose mean Kane energy is 1 eV or more lies 0.60 eV higher.", "Direct absorption that is under 1 per μm, but can still matter in a thick piece, begins at the least direct gap of 5.65 eV.", "Some polarisation reaches 1 per μm at 5.96 eV, and at 6.23 eV all of them do, a spread of 0.28 eV. The first polarisation lies along c and the last perpendicular to the bc plane, 89° apart.", "Up to 13 eV, the mean ε₂, smoothed by 0.1 eV, has peaks of 2.9 at 6.8 eV, 3.8 at 8.9 eV and 1.5 at 10.8 eV.", "Spin–orbit coupling, which is left out, narrows the least direct gap by 0.10 eV, and may move the onsets by as much."]}, "run_times": {"this_property": ["HSE06 single point with band energies (14 atoms, 30 k-points, bands at 5 k-points): 13 s on 16 vCPUs (AMD EPYC).", "r²SCAN single point with independent-particle optics (14 atoms, 75 k-points, 108 bands, k·p interpolation between the k-points): 44 s on 4 vCPUs (AMD EPYC).", "r²SCAN single point with independent-particle optics (14 atoms, 75 k-points, 1 k-point for the optics, 29 empty bands): 11 s on 4 vCPUs (AMD EPYC).", "Together these used 7.1 vCPU-minutes."]}}